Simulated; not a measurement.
{"material": "NiSi on O-terminated diamond(001)", "family": "contacts to diamond", "design": {"semiconductor": "diamond", "face": "(001)", "contact": "NiSi", "termination": "O"}, "name": "NiSi on O-terminated diamond(001)", "semiconductor": "diamond", "semiconductor_face": "(001)", "contact": "NiSi", "contact_structure": "MnP type", "contact_space_group": "Pnma", "spin": "none, so any magnetic order is left out", "terminating_element": "O", "segregated_element": null, "method": "Periodic cells of alternating semiconductor and contact, each with two interfaces and its own orientation of the contact, which takes the strain. The learned potential PET-MAD chose each cell's endings and arrangement. Our DFT code then relaxed all but the semiconductor's middle in r²SCAN (PAW, 480 eV). A barrier joins r²SCAN's Fermi level to the bulk's HSE06 band edges through the electrostatic potential in that middle, with spin–orbit coupling in the valence edge. It and the interface energy are means of the cell's two interfaces. The interface energy is against the bulk semiconductor and the strained contact, whose strain energy is the learned potential's, at the chemical potentials given, which are in the middle of any range that is left free, and against the pure element for any added atoms. That with no reservoir has each cell at the potentials that favour it least, of those that the two crystals allow. A relaxation has settled once its forces are under 0.12 eV/Å and the next step promises under 0.03 eV, or once they are under 0.35 eV/Å and two steps have gained under 0.03 eV.", "check_against_measurements": {"summary": "This method failed its comparison with measurements on such contacts. Against published hole barriers of 38 contacts on bare or terminated diamond, it was 0.62 eV off (root mean square), and 0.31 eV too high on average. The difference between two contacts or terminations was 0.66 eV off, which ties with the 0.67 eV of predicting none. Compounds and interface energies are unchecked. That comparison came before terminated faces were made to keep their order, and a rerun of most of those cases was no better. The calculated gap is 5.30 eV, against a measured 5.47 (as quoted by Baumann and Nemanich, Journal of Applied Physics 83, 2072, 1998). So these values are this method's, and aren't known to be a real contact's.", "properties": {}}, "notes": ["the interface energy includes the added atoms' binding, against their own gas or crystal, so it can be negative", "every interface is clean and at 0 K; the search lets the outer 3 to 4 Å of each crystal mix, which for a reactive metal can take up most or all of the contact, as that may be only 11 Å thick", "the search is short and can miss the lowest arrangement, and the barriers have no image lowering or band bending", "the k-mesh is shifted to leave out the zone's centre, so states at a band's very edge aren't sampled; a negative barrier means that the Fermi level lies in the band, and its size is rough", "VASP supplied the band edges' small steps from the k-mesh to the true extrema, and the spin–orbit shift", "each face has one terminating atom for each of its outer atoms, and the search favoured arrangements that keep that layer on it under the contact"], "electron_barrier_eV": 3.15, "hole_barrier_eV": 2.15, "hse06_band_gap_eV": 5.3, "interface_energy_J_per_m2": -1.63, "interface_energy_with_no_reservoir_J_per_m2": -1.55, "values_are": "means over the cells", "cells_without_a_result": 0, "barrier_standard_error_eV": 0.37, "barrier_standard_error_is": "from the 0.52 eV by which such a contact's cells usually scatter", "chemical_potentials_against_the_elements_eV": {"C": 0.0, "Ni": -0.48, "Si": -0.48}, "cells": [{"contact_face": "(001)", "contact_strains_percent": [0.3, -1.4], "area_angstrom2": 50.7, "formula": "C168Ni36O16Si36", "electron_barrier_eV": 3.05, "hole_barrier_eV": 2.25, "interface_energy_J_per_m2": -1.64, "rough_electron_barriers_at_the_semiconductors_upper_and_lower_faces_from_the_field_in_its_middle_eV": [3.24, 2.86], "k_mesh": [6, 4, 1], "largest_force_eV_per_angstrom": 0.291, "relaxation_settled": true, "thickest_mixed_layer_angstrom": 0.0, "contact_atoms": 72, "contact_atoms_over_3.6_angstrom_from_the_semiconductors": 63, "structure_from_the_learned_potential": {"lattice_angstrom": [[5.035, 0.0, 0.0], [0.0, 10.071, 0.0], [-0.677, -2.174, 39.015]], "species": ["Si", "Si", "Si", "Si", "Si", "Si", "Ni", "Ni", "Ni", "Ni", "Ni", "Ni", "Si", "Si", "Si", "O", "O", "O", "O", "O", "O", "O", "O", "C", "C", "C", "C", "C", "C", "C", "C", "C", "C", "C", "C", "C", "C", "C", "C", "C", "C", "C", "C", "C", "C", "C", "C", "C", "C", "C", "C", "C", "C", "C", "C", "C", "C", "C", "C", "C", "C", "C", "C", "C", "C", "C", "C", "C", "C", "C", "C", "C", "C", "C", "C", "C", "C", "C", "C", "C", "C", "C", "C", "C", "C", "C", "C", "C", "C", "C", "C", "C", "C", "C", "C", "C", "C", "C", "C", "C", "C", "C", "C", "C", "C", "C", "C", "C", "C", "C", "C", "C", "C", "C", "C", "C", "C", "C", "C", "C", "C", "C", "C", "C", "C", "C", "C", "C", "C", "C", "C", "C", "C", "C", "C", "C", "C", "C", "C", "C", "C", "C", "C", "C", "C", "C", "C", "C", "C", "C", "C", "C", "C", "C", "C", "C", "C", "C", "C", "C", "C", "C", "C", "C", "C", "C", "C", "C", "C", "C", "C", "C", "C", "C", "C", "C", "C", "C", "C", "C", "C", "C", "C", "C", "C", "C", "C", "C", "C", "C", "C", "O", "O", "O", "O", "O", "O", "O", "O", "Si", "Si", "Si", "Ni", "Ni", "Ni", "Ni", "Ni", "Ni", "Si", "Si", "Si", "Si", "Si", "Si", "Ni", "Ni", "Ni", "Ni", "Ni", "Ni", "Si", "Si", "Si", "Si", "Si", "Si", "Ni", "Ni", "Ni", "Ni", "Ni", "Ni", "Si", "Si", "Si", "Si", "Si", "Si", "Ni", "Ni", "Ni", "Ni", "Ni", "Ni", "Si", "Si", "Si", "Si", "Si", "Si", "Ni", "Ni", "Ni", "Ni", "Ni", "Ni"], "cartesian_positions_angstrom": [[1.248, 9.637, -14.404], [1.249, 2.973, -14.397], [1.219, 6.302, -14.197], [3.092, 1.267, -13.391], [3.085, 4.662, -13.292], [3.085, 7.94, -13.292], [4.613, 9.67, -12.93], [4.612, 2.933, -12.927], [4.639, 6.302, -12.618], [2.046, 9.724, -12.277], [2.046, 2.878, -12.273], [2.057, 6.302, -12.108], [0.469, 1.265, -11.723], [5.032, 8.247, -11.275], [5.033, 4.356, -11.27], [1.224, 8.69, -10.175], [1.227, 3.906, -10.177], [3.835, 3.896, -10.16], [3.829, 8.702, -10.168], [0.312, 1.264, -9.938], [2.507, 6.296, -9.639], [0.005, 6.294, -9.635], [2.618, 1.252, -9.65], [1.257, 1.258, -8.943], [0.845, 8.785, -8.845], [4.213, 8.786, -8.86], [4.211, 3.802, -8.85], [0.846, 3.8, -8.849], [3.779, 6.302, -8.819], [1.264, 6.298, -8.805], [3.612, 1.254, -8.775], [1.227, 10.067, -8.054], [1.224, 2.52, -8.053], [3.833, 10.058, -8.038], [3.83, 2.522, -8.034], [1.222, 5.034, -7.989], [3.819, 5.038, -7.989], [3.817, 7.562, -7.985], [1.226, 7.557, -7.978], [2.509, 10.041, -7.169], [2.503, 2.55, -7.167], [2.518, 5.004, -7.145], [2.522, 7.577, -7.128], [0.006, 0.022, -7.1], [0.006, 2.485, -7.097], [0.004, 5.065, -7.062], [5.038, 7.516, -7.056], [2.518, 1.26, -6.272], [2.521, 8.818, -6.24], [2.512, 3.774, -6.239], [2.523, 6.283, -6.239], [5.038, 8.808, -6.215], [0.002, 3.771, -6.214], [0.008, 1.252, -6.212], [5.039, 6.289, -6.172], [3.774, 1.254, -5.35], [1.264, 8.816, -5.339], [3.775, 8.814, -5.338], [1.27, 1.257, -5.345], [3.771, 3.766, -5.34], [1.26, 3.764, -5.335], [1.273, 6.286, -5.323], [3.77, 6.294, -5.322], [3.77, -0.001, -4.45], [1.263, 2.512, -4.447], [1.266, 7.551, -4.448], [1.265, 0.0, -4.448], [3.771, 5.03, -4.448], [3.772, 2.511, -4.452], [1.265, 5.025, -4.444], [3.77, 7.552, -4.444], [2.518, 7.553, -3.561], [2.518, 0.0, -3.561], [2.518, 2.518, -3.561], [2.518, 5.036, -3.561], [0.0, 7.553, -3.561], [0.0, 0.0, -3.561], [0.0, 2.518, -3.561], [5.036, 5.036, -3.561], [2.518, 8.812, -2.67], [2.518, 1.259, -2.67], [2.518, 3.777, -2.67], [2.518, 6.294, -2.67], [0.0, 8.812, -2.67], [0.0, 1.259, -2.67], [5.036, 3.777, -2.67], [5.036, 6.294, -2.67], [3.777, 6.294, -1.78], [3.777, 8.812, -1.78], [3.777, 1.259, -1.78], [3.777, 3.777, -1.78], [1.259, 6.294, -1.78], [1.259, 8.812, -1.78], [1.259, 1.259, -1.78], [1.259, 3.777, -1.78], [3.777, 7.553, -0.89], [3.777, 10.071, -0.89], [3.777, 2.518, -0.89], [3.777, 5.036, -0.89], [1.259, 7.553, -0.89], [1.259, 10.071, -0.89], [1.259, 2.518, -0.89], [1.259, 5.036, -0.89], [0.0, 5.036, 0.0], [0.0, 7.553, 0.0], [0.0, 0.0, 0.0], [0.0, 2.518, 0.0], [2.518, 5.036, 0.0], [2.518, 7.553, 0.0], [2.518, 0.0, 0.0], [2.518, 2.518, 0.0], [0.0, 6.294, 0.89], [0.0, 8.812, 0.89], [0.0, 1.259, 0.89], [5.036, 3.777, 0.89], [2.518, 6.294, 0.89], [2.518, 8.812, 0.89], [2.518, 1.259, 0.89], [2.518, 3.777, 0.89], [1.259, 3.777, 1.78], [1.259, 6.294, 1.78], [1.259, 8.812, 1.78], [1.259, 1.259, 1.78], [3.777, 3.777, 1.78], [3.777, 6.294, 1.78], [3.777, 8.812, 1.78], [3.777, 1.259, 1.78], [1.259, 5.036, 2.67], [1.259, 7.553, 2.67], [1.259, 0.0, 2.67], [1.259, 2.518, 2.67], [3.777, 5.036, 2.67], [3.777, 7.553, 2.67], [3.777, 0.0, 2.67], [3.777, 2.518, 2.67], [2.518, 2.518, 3.561], [2.518, 5.036, 3.561], [2.518, 7.553, 3.561], [2.518, 0.0, 3.561], [5.036, 2.518, 3.561], [5.036, 5.036, 3.561], [5.036, 7.553, 3.561], [0.0, 0.0, 3.561], [5.034, 1.266, 4.443], [2.516, 1.265, 4.443], [5.038, 3.771, 4.444], [2.519, 3.771, 4.448], [5.035, 8.803, 4.452], [2.515, 8.804, 4.452], [5.038, 6.301, 4.453], [2.516, 6.301, 4.454], [3.775, 1.265, 5.328], [1.256, 1.271, 5.33], [1.258, 3.766, 5.334], [3.783, 3.776, 5.333], [1.259, 6.298, 5.345], [1.256, 8.802, 5.344], [3.774, 8.801, 5.347], [3.779, 6.301, 5.347], [1.265, 5.027, 6.196], [1.25, 0.008, 6.185], [3.77, 10.072, 6.202], [3.782, 5.034, 6.214], [3.777, 2.518, 6.224], [1.256, 2.517, 6.252], [1.256, 7.546, 6.269], [3.776, 7.549, 6.273], [2.483, 0.021, 7.056], [2.5, 5.023, 7.073], [0.014, 0.019, 7.061], [0.039, 5.028, 7.081], [4.994, 2.52, 7.145], [2.555, 2.517, 7.141], [2.521, 7.547, 7.178], [5.028, 7.548, 7.19], [2.501, 8.866, 8.008], [2.516, 1.231, 8.005], [2.527, 3.799, 7.999], [5.028, 3.803, 8.006], [2.535, 6.216, 8.02], [5.014, 1.23, 8.011], [5.021, 8.857, 8.033], [0.021, 6.233, 8.046], [1.244, 9.09, 8.767], [3.746, 9.216, 8.83], [1.248, 1.33, 8.834], [3.797, 5.853, 8.847], [1.261, 3.755, 8.845], [3.777, 4.192, 8.859], [3.759, 0.811, 8.869], [1.306, 6.157, 8.934], [1.24, 0.023, 9.668], [1.251, 2.498, 9.661], [1.263, 4.885, 9.705], [1.421, 7.175, 9.902], [3.707, 8.739, 10.112], [3.787, 3.751, 10.15], [3.83, 6.262, 10.161], [3.771, 1.196, 10.171], [2.902, 7.454, 10.87], [3.324, 4.098, 11.692], [3.309, 0.83, 11.717], [1.649, 5.77, 12.295], [1.656, 2.473, 12.329], [1.676, 9.193, 12.3], [4.095, 9.062, 12.868], [4.08, 5.923, 12.875], [4.11, 2.465, 13.044], [0.529, 0.734, 13.348], [0.523, 4.186, 13.373], [0.62, 7.491, 13.394], [2.436, 5.838, 14.399], [2.452, 9.15, 14.402], [2.411, 2.46, 14.47], [3.98, 0.755, 15.026], [3.972, 4.164, 15.033], [3.995, 7.494, 15.011], [1.445, 0.748, 15.636], [1.441, 4.168, 15.643], [1.459, 7.499, 15.647], [4.923, 9.161, 16.283], [4.924, 2.458, 16.236], [4.922, 5.83, 16.278], [3.091, 0.767, 17.196], [3.088, 4.145, 17.201], [3.108, 7.497, 17.199], [1.534, 9.162, 17.834], [1.53, 2.451, 17.797], [1.535, 5.828, 17.819], [4.047, 9.171, 18.485], [4.048, 2.455, 18.449], [4.05, 5.816, 18.474], [0.577, 0.781, 19.081], [0.582, 4.134, 19.061], [0.575, 7.491, 19.098], [2.4, 9.169, 20.043], [2.4, 2.457, 19.994], [2.397, 5.809, 20.012], [3.964, 0.793, 20.629], [3.968, 4.131, 20.607], [3.963, 7.474, 20.64], [1.446, 0.799, 21.284], [1.445, 4.128, 21.262], [1.445, 7.474, 21.294], [4.915, 9.172, 21.873], [4.914, 2.47, 21.907], [4.916, 5.792, 21.907], [3.087, 0.811, 22.846], [3.106, 4.13, 22.797], [3.087, 7.453, 22.854], [1.541, 9.168, 23.411], [1.526, 2.524, 23.465], [1.526, 5.733, 23.465], [4.048, 9.169, 24.034], [4.031, 2.495, 24.106], [4.032, 5.762, 24.106]]}, "structure_relaxed_in_r2scan": {"lattice_angstrom": [[5.035, 0.0, 0.0], [0.0, 10.071, 0.0], [-0.808, -2.139, 38.976]], "species": ["Si", "Si", "Si", "Si", "Si", "Si", "Ni", "Ni", "Ni", "Ni", "Ni", "Ni", "Si", "Si", "Si", "O", "O", "O", "O", "O", "O", "O", "O", "C", "C", "C", "C", "C", "C", "C", "C", "C", "C", "C", "C", "C", "C", "C", "C", "C", "C", "C", "C", "C", "C", "C", "C", "C", "C", "C", "C", "C", "C", "C", "C", "C", "C", "C", "C", "C", "C", "C", "C", "C", "C", "C", "C", "C", "C", "C", "C", "C", "C", "C", "C", "C", "C", "C", "C", "C", "C", "C", "C", "C", "C", "C", "C", "C", "C", "C", "C", "C", "C", "C", "C", "C", "C", "C", "C", "C", "C", "C", "C", "C", "C", "C", "C", "C", "C", "C", "C", "C", "C", "C", "C", "C", "C", "C", "C", "C", "C", "C", "C", "C", "C", "C", "C", "C", "C", "C", "C", "C", "C", "C", "C", "C", "C", "C", "C", "C", "C", "C", "C", "C", "C", "C", "C", "C", "C", "C", "C", "C", "C", "C", "C", "C", "C", "C", "C", "C", "C", "C", "C", "C", "C", "C", "C", "C", "C", "C", "C", "C", "C", "C", "C", "C", "C", "C", "C", "C", "C", "C", "C", "C", "C", "C", "C", "C", "C", "C", "C", "O", "O", "O", "O", "O", "O", "O", "O", "Si", "Si", "Si", "Ni", "Ni", "Ni", "Ni", "Ni", "Ni", "Si", "Si", "Si", "Si", "Si", "Si", "Ni", "Ni", "Ni", "Ni", "Ni", "Ni", "Si", "Si", "Si", "Si", "Si", "Si", "Ni", "Ni", "Ni", "Ni", "Ni", "Ni", "Si", "Si", "Si", "Si", "Si", "Si", "Ni", "Ni", "Ni", "Ni", "Ni", "Ni", "Si", "Si", "Si", "Si", "Si", "Si", "Ni", "Ni", "Ni", "Ni", "Ni", "Ni"], "cartesian_positions_angstrom": [[1.337, 9.624, -14.417], [1.341, 2.966, -14.423], [1.274, 6.296, -14.228], [3.196, 1.263, -13.396], [3.161, 4.66, -13.331], [3.164, 7.93, -13.322], [4.695, 9.666, -12.961], [4.698, 2.932, -12.962], [4.708, 6.29, -12.613], [2.143, 9.709, -12.316], [2.144, 2.888, -12.318], [2.131, 6.292, -12.164], [0.571, 1.262, -11.762], [5.058, 8.241, -11.315], [5.057, 4.347, -11.31], [1.239, 8.662, -10.172], [1.238, 3.926, -10.17], [3.842, 3.884, -10.179], [3.844, 8.703, -10.18], [0.404, 1.261, -10.022], [2.504, 6.294, -9.647], [-0.008, 6.297, -9.65], [2.612, 1.261, -9.642], [1.305, 1.261, -8.98], [0.841, 8.777, -8.862], [4.213, 8.785, -8.873], [4.212, 3.804, -8.873], [0.84, 3.813, -8.86], [3.779, 6.293, -8.821], [1.254, 6.294, -8.819], [3.638, 1.26, -8.786], [1.225, 10.061, -8.073], [1.224, 2.531, -8.071], [3.826, 10.064, -8.044], [3.824, 2.527, -8.042], [1.223, 5.035, -7.988], [3.814, 5.032, -7.993], [3.813, 7.556, -7.996], [1.22, 7.554, -7.99], [2.509, 10.043, -7.178], [2.508, 2.552, -7.176], [2.518, 5.013, -7.141], [2.517, 7.58, -7.144], [0.006, 0.028, -7.108], [0.004, 2.49, -7.108], [0.0, 5.067, -7.06], [5.033, 7.522, -7.06], [2.513, 1.262, -6.277], [2.515, 8.819, -6.25], [2.513, 3.775, -6.246], [2.518, 6.298, -6.246], [5.038, 8.816, -6.219], [0.003, 3.773, -6.217], [0.002, 1.26, -6.22], [5.033, 6.294, -6.18], [3.768, 1.26, -5.353], [1.263, 8.814, -5.341], [3.771, 8.817, -5.344], [1.264, 1.258, -5.35], [3.771, 3.772, -5.343], [1.262, 3.774, -5.337], [1.264, 6.296, -5.332], [3.767, 6.295, -5.331], [3.772, 0.003, -4.455], [1.264, 2.514, -4.453], [1.265, 7.554, -4.448], [1.264, 0.001, -4.453], [3.771, 5.036, -4.448], [3.771, 2.516, -4.455], [1.265, 5.037, -4.447], [3.771, 7.554, -4.448], [2.518, 7.553, -3.561], [2.518, 0.0, -3.561], [2.518, 2.518, -3.561], [2.518, 5.036, -3.561], [0.0, 7.553, -3.561], [0.0, 0.0, -3.561], [0.0, 2.518, -3.561], [5.036, 5.036, -3.561], [2.518, 8.812, -2.67], [2.518, 1.259, -2.67], [2.518, 3.777, -2.67], [2.518, 6.294, -2.67], [0.0, 8.812, -2.67], [0.0, 1.259, -2.67], [5.036, 3.777, -2.67], [5.036, 6.294, -2.67], [3.777, 6.294, -1.78], [3.777, 8.812, -1.78], [3.777, 1.259, -1.78], [3.777, 3.777, -1.78], [1.259, 6.294, -1.78], [1.259, 8.812, -1.78], [1.259, 1.259, -1.78], [1.259, 3.777, -1.78], [3.777, 7.553, -0.89], [3.777, 10.071, -0.89], [3.777, 2.518, -0.89], [3.777, 5.036, -0.89], [1.259, 7.553, -0.89], [1.259, 10.071, -0.89], [1.259, 2.518, -0.89], [1.259, 5.036, -0.89], [0.0, 5.036, 0.0], [0.0, 7.553, 0.0], [0.0, 0.0, 0.0], [0.0, 2.518, 0.0], [2.518, 5.036, 0.0], [2.518, 7.553, 0.0], [2.518, 0.0, 0.0], [2.518, 2.518, 0.0], [0.0, 6.294, 0.89], [0.0, 8.812, 0.89], [0.0, 1.259, 0.89], [5.036, 3.777, 0.89], [2.518, 6.294, 0.89], [2.518, 8.812, 0.89], [2.518, 1.259, 0.89], [2.518, 3.777, 0.89], [1.259, 3.777, 1.78], [1.259, 6.294, 1.78], [1.259, 8.812, 1.78], [1.259, 1.259, 1.78], [3.777, 3.777, 1.78], [3.777, 6.294, 1.78], [3.777, 8.812, 1.78], [3.777, 1.259, 1.78], [1.259, 5.036, 2.67], [1.259, 7.553, 2.67], [1.259, 0.0, 2.67], [1.259, 2.518, 2.67], [3.777, 5.036, 2.67], [3.777, 7.553, 2.67], [3.777, 0.0, 2.67], [3.777, 2.518, 2.67], [2.518, 2.518, 3.561], [2.518, 5.036, 3.561], [2.518, 7.553, 3.561], [2.518, 0.0, 3.561], [5.036, 2.518, 3.561], [5.036, 5.036, 3.561], [5.036, 7.553, 3.561], [0.0, 0.0, 3.561], [5.037, 1.266, 4.442], [2.514, 1.266, 4.442], [5.037, 3.772, 4.45], [2.519, 3.771, 4.449], [5.033, 8.802, 4.455], [2.519, 8.802, 4.456], [5.036, 6.301, 4.457], [2.52, 6.302, 4.457], [3.776, 1.267, 5.321], [1.256, 1.265, 5.329], [1.262, 3.767, 5.338], [3.781, 3.776, 5.339], [1.261, 6.303, 5.348], [1.257, 8.796, 5.342], [3.776, 8.804, 5.354], [3.78, 6.299, 5.357], [1.266, 5.032, 6.198], [1.25, 0.0, 6.185], [3.77, 10.083, 6.198], [3.79, 5.035, 6.225], [3.776, 2.515, 6.228], [1.259, 2.512, 6.25], [1.261, 7.547, 6.284], [3.78, 7.547, 6.284], [2.487, 0.016, 7.049], [2.5, 5.021, 7.08], [0.009, 0.016, 7.06], [0.051, 5.028, 7.095], [4.998, 2.512, 7.143], [2.554, 2.509, 7.142], [2.524, 7.548, 7.198], [5.036, 7.548, 7.206], [2.492, 8.881, 8.013], [2.515, 1.223, 8.001], [2.534, 3.788, 8.0], [5.03, 3.788, 8.008], [2.542, 6.215, 8.05], [5.009, 1.227, 8.008], [5.03, 8.873, 8.034], [0.043, 6.234, 8.071], [1.242, 9.056, 8.816], [3.744, 9.22, 8.828], [1.245, 1.299, 8.845], [3.818, 5.85, 8.839], [1.265, 3.725, 8.845], [3.781, 4.182, 8.865], [3.754, 0.809, 8.871], [1.332, 6.119, 9.003], [1.243, 0.101, 9.663], [1.25, 2.502, 9.649], [1.278, 4.83, 9.707], [1.457, 6.993, 10.091], [3.678, 8.749, 10.107], [3.765, 3.753, 10.15], [3.885, 6.247, 10.137], [3.744, 1.224, 10.16], [3.002, 7.427, 10.93], [3.287, 4.186, 11.686], [3.285, 0.791, 11.696], [1.542, 5.836, 12.19], [1.577, 2.491, 12.264], [1.572, 9.239, 12.222], [3.981, 8.972, 12.797], [3.972, 6.074, 12.811], [4.025, 2.493, 12.977], [0.386, 0.738, 13.256], [0.395, 4.249, 13.261], [0.57, 7.532, 13.379], [2.347, 5.856, 14.323], [2.368, 9.175, 14.338], [2.334, 2.485, 14.379], [3.903, 0.774, 14.969], [3.902, 4.195, 14.97], [3.918, 7.518, 14.987], [1.38, 0.792, 15.573], [1.377, 4.172, 15.573], [1.391, 7.52, 15.61], [4.847, 9.192, 16.217], [4.83, 2.483, 16.172], [4.848, 5.843, 16.211], [3.032, 0.791, 17.13], [3.03, 4.169, 17.126], [3.046, 7.518, 17.142], [1.466, 9.193, 17.762], [1.459, 2.479, 17.725], [1.466, 5.841, 17.75], [3.979, 9.192, 18.436], [3.977, 2.482, 18.399], [3.982, 5.839, 18.424], [0.517, 0.809, 18.996], [0.521, 4.156, 18.988], [0.523, 7.511, 19.011], [2.325, 9.196, 19.98], [2.329, 2.481, 19.938], [2.326, 5.833, 19.957], [3.904, 0.808, 20.544], [3.903, 4.157, 20.53], [3.904, 7.507, 20.554], [1.385, 0.823, 21.212], [1.383, 4.151, 21.198], [1.385, 7.499, 21.221], [4.848, 9.196, 21.812], [4.841, 2.491, 21.834], [4.846, 5.82, 21.835], [3.028, 0.827, 22.772], [3.053, 4.156, 22.738], [3.034, 7.486, 22.776], [1.476, 9.188, 23.333], [1.458, 2.551, 23.376], [1.458, 5.764, 23.38], [3.992, 9.195, 23.961], [3.97, 2.504, 24.015], [3.969, 5.804, 24.017]]}}, {"contact_face": "(101)", "contact_strains_percent": [6.4, -5.8], "area_angstrom2": 50.7, "formula": "C136Ni24O16Si26", "electron_barrier_eV": 3.24, "hole_barrier_eV": 2.05, "interface_energy_J_per_m2": -1.61, "rough_electron_barriers_at_the_semiconductors_upper_and_lower_faces_from_the_field_in_its_middle_eV": [3.07, 3.42], "k_mesh": [4, 4, 1], "largest_force_eV_per_angstrom": 0.272, "relaxation_settled": true, "thickest_mixed_layer_angstrom": 0.0, "contact_atoms": 50, "contact_atoms_over_3.6_angstrom_from_the_semiconductors": 40, "structure_from_the_learned_potential": {"lattice_angstrom": [[5.035, 5.035, 0.0], [-5.035, 5.035, 0.0], [1.089, 2.765, 30.081]], "species": ["Si", "Si", "Si", "Si", "Ni", "Ni", "Ni", "Ni", "Ni", "Ni", "Ni", "Ni", "Si", "Si", "Si", "Si", "O", "O", "O", "O", "O", "O", "O", "O", "C", "C", "C", "C", "C", "C", "C", "C", "C", "C", "C", "C", "C", "C", "C", "C", "C", "C", "C", "C", "C", "C", "C", "C", "C", "C", "C", "C", "C", "C", "C", "C", "C", "C", "C", "C", "C", "C", "C", "C", "C", "C", "C", "C", "C", "C", "C", "C", "C", "C", "C", "C", "C", "C", "C", "C", "C", "C", "C", "C", "C", "C", "C", "C", "C", "C", "C", "C", "C", "C", "C", "C", "C", "C", "C", "C", "C", "C", "C", "C", "C", "C", "C", "C", "C", "C", "C", "C", "C", "C", "C", "C", "C", "C", "C", "C", "C", "C", "C", "C", "C", "C", "C", "C", "C", "C", "C", "C", "C", "C", "C", "C", "C", "C", "C", "C", "C", "C", "C", "C", "C", "C", "C", "C", "C", "C", "C", "C", "C", "C", "C", "C", "C", "C", "C", "C", "O", "O", "O", "O", "O", "O", "O", "O", "Si", "Si", "Si", "Si", "Si", "Ni", "Ni", "Si", "Ni", "Ni", "Ni", "Ni", "Si", "Ni", "Si", "Ni", "Si", "Si", "Si", "Si", "Si", "Si", "Ni", "Ni", "Ni", "Ni", "Ni", "Ni", "Ni", "Ni", "Si", "Si", "Si", "Si"], "cartesian_positions_angstrom": [[0.864, 5.011, -12.415], [-1.646, 2.517, -12.409], [2.839, 3.113, -11.819], [0.251, 0.568, -11.747], [3.037, 5.367, -11.62], [0.527, 2.836, -11.53], [-3.143, 3.948, -11.506], [-0.541, 6.488, -11.473], [-2.832, 6.219, -10.947], [-0.413, 8.797, -10.714], [0.993, 4.936, -10.167], [-1.766, 2.481, -10.121], [0.97, 7.312, -9.81], [-1.625, 4.824, -9.621], [1.581, 2.735, -9.484], [3.588, 5.371, -9.455], [-2.069, 7.65, -8.548], [-0.256, 4.978, -8.507], [4.861, 5.099, -8.413], [-2.662, 4.964, -8.302], [2.419, 5.109, -8.287], [0.529, 7.555, -8.192], [0.718, 2.447, -8.109], [-1.589, 2.518, -7.944], [-1.944, 7.573, -7.164], [-0.483, 5.01, -7.12], [-0.007, 2.505, -7.084], [4.559, 5.053, -7.07], [-2.133, 5.014, -7.046], [-0.296, 7.549, -7.042], [2.915, 5.055, -6.999], [-2.406, 2.516, -6.96], [-2.418, 6.303, -6.286], [-0.062, 3.77, -6.281], [2.622, 3.768, -6.261], [-0.072, 6.275, -6.248], [-0.072, 1.261, -6.247], [-0.07, 8.822, -6.232], [-2.519, 3.78, -6.214], [2.521, 6.292, -6.197], [1.275, 3.772, -5.419], [-3.762, 6.294, -5.421], [1.231, 6.271, -5.381], [-3.802, 3.798, -5.381], [-1.256, 3.746, -5.293], [-1.257, 6.294, -5.288], [-1.254, 1.288, -5.273], [-1.253, 8.805, -5.271], [1.265, 2.513, -4.496], [1.257, 5.03, -4.481], [-3.777, 5.04, -4.479], [1.246, 7.553, -4.475], [-1.259, 5.031, -4.43], [3.775, 5.034, -4.418], [-1.258, 7.548, -4.413], [-1.257, 2.519, -4.413], [0.0, 0.0, -3.561], [0.0, 2.518, -3.561], [-2.518, 2.518, -3.561], [-2.518, 5.036, -3.561], [2.518, 2.518, -3.561], [2.518, 5.036, -3.561], [0.0, 5.036, -3.561], [0.0, 7.553, -3.561], [0.0, 1.259, -2.67], [0.0, 3.777, -2.67], [-2.518, 3.777, -2.67], [-2.518, 6.294, -2.67], [2.518, 3.777, -2.67], [2.518, 6.294, -2.67], [0.0, 6.294, -2.67], [0.0, 8.812, -2.67], [-3.777, 3.777, -1.78], [1.259, 1.259, -1.78], [-1.259, 1.259, -1.78], [-1.259, 3.777, -1.78], [-1.259, 6.294, -1.78], [3.777, 3.777, -1.78], [1.259, 3.777, -1.78], [1.259, 6.294, -1.78], [-3.777, 5.036, -0.89], [1.259, 2.518, -0.89], [-1.259, 2.518, -0.89], [-1.259, 5.036, -0.89], [-1.259, 7.553, -0.89], [3.777, 5.036, -0.89], [1.259, 5.036, -0.89], [1.259, 7.553, -0.89], [-2.518, 2.518, 0.0], [-2.518, 5.036, 0.0], [0.0, 0.0, 0.0], [0.0, 2.518, 0.0], [0.0, 5.036, 0.0], [0.0, 7.553, 0.0], [2.518, 2.518, 0.0], [2.518, 5.036, 0.0], [-2.518, 3.777, 0.89], [-2.518, 6.294, 0.89], [0.0, 1.259, 0.89], [0.0, 3.777, 0.89], [0.0, 6.294, 0.89], [0.0, 8.812, 0.89], [2.518, 3.777, 0.89], [2.518, 6.294, 0.89], [-1.259, 1.259, 1.78], [-1.259, 3.777, 1.78], [-3.777, 3.777, 1.78], [1.259, 1.259, 1.78], [1.259, 3.777, 1.78], [1.259, 6.294, 1.78], [-1.259, 6.294, 1.78], [3.777, 3.777, 1.78], [-1.259, 2.518, 2.67], [-1.259, 5.036, 2.67], [-3.777, 5.036, 2.67], [1.259, 2.518, 2.67], [1.259, 5.036, 2.67], [1.259, 7.553, 2.67], [-1.259, 7.553, 2.67], [3.777, 5.036, 2.67], [0.0, 0.0, 3.561], [0.0, 2.518, 3.561], [-2.518, 2.518, 3.561], [-2.518, 5.036, 3.561], [2.518, 2.518, 3.561], [2.518, 5.036, 3.561], [0.0, 5.036, 3.561], [0.0, 7.553, 3.561], [-0.01, 3.771, 4.412], [2.52, 3.77, 4.418], [0.002, 8.811, 4.425], [-2.522, 3.775, 4.443], [2.501, 6.3, 4.47], [-2.502, 6.297, 4.47], [-0.005, 1.264, 4.467], [0.006, 6.304, 4.498], [1.233, 3.751, 5.256], [-1.231, 8.827, 5.297], [-1.243, 3.769, 5.307], [1.232, 8.819, 5.323], [3.726, 6.305, 5.362], [-3.734, 6.296, 5.354], [1.255, 6.296, 5.421], [-1.247, 6.303, 5.426], [1.256, 4.926, 6.183], [1.262, 2.541, 6.196], [3.761, 5.028, 6.202], [-1.283, 2.545, 6.231], [-3.764, 5.028, 6.216], [-1.228, 4.976, 6.274], [-1.26, 7.645, 6.284], [1.24, 7.628, 6.331], [2.497, 4.636, 7.0], [-0.005, 2.449, 7.038], [2.49, 2.988, 7.051], [-0.005, 0.077, 7.054], [-2.496, 4.656, 7.074], [-2.522, 2.986, 7.146], [0.058, 4.804, 7.14], [-0.038, 7.81, 7.231], [-0.005, 1.263, 7.845], [0.003, 3.541, 7.878], [-0.023, 9.06, 7.923], [2.361, 5.182, 8.268], [-2.441, 5.14, 8.375], [2.421, 2.661, 8.387], [-0.158, 6.998, 8.418], [-2.564, 2.61, 8.484], [0.806, 5.569, 8.686], [-1.899, 6.489, 9.181], [-2.454, 3.148, 10.067], [-0.352, 4.832, 10.521], [4.174, 5.546, 11.14], [-0.579, 2.736, 11.245], [1.864, 5.355, 11.204], [1.675, 3.059, 11.232], [0.812, 9.015, 11.29], [-1.789, 6.474, 11.334], [3.493, 3.769, 12.48], [0.933, 1.265, 12.534], [0.068, 7.224, 12.565], [2.315, 7.466, 12.567], [-2.54, 4.702, 12.698], [-0.258, 4.969, 12.73], [-0.565, 2.74, 13.516], [1.986, 5.277, 13.449], [4.608, 5.125, 13.961], [2.126, 2.623, 13.964], [1.543, 8.2, 14.668], [-0.996, 5.716, 14.782], [-3.262, 5.442, 14.835], [-0.714, 7.967, 14.82], [3.107, 6.615, 14.943], [0.622, 4.129, 14.932], [-1.72, 3.903, 16.17], [0.812, 6.432, 16.184], [4.661, 5.092, 16.248], [2.142, 2.584, 16.26], [-0.121, 2.334, 16.339], [2.385, 4.848, 16.416], [-3.209, 5.395, 17.124], [-0.667, 7.913, 17.132]]}, "structure_relaxed_in_r2scan": {"lattice_angstrom": [[5.035, 5.035, 0.0], [-5.035, 5.035, 0.0], [1.027, 2.842, 30.169]], "species": ["Si", "Si", "Si", "Si", "Ni", "Ni", "Ni", "Ni", "Ni", "Ni", "Ni", "Ni", "Si", "Si", "Si", "Si", "O", "O", "O", "O", "O", "O", "O", "O", "C", "C", "C", "C", "C", "C", "C", "C", "C", "C", "C", "C", "C", "C", "C", "C", "C", "C", "C", "C", "C", "C", "C", "C", "C", "C", "C", "C", "C", "C", "C", "C", "C", "C", "C", "C", "C", "C", "C", "C", "C", "C", "C", "C", "C", "C", "C", "C", "C", "C", "C", "C", "C", "C", "C", "C", "C", "C", "C", "C", "C", "C", "C", "C", "C", "C", "C", "C", "C", "C", "C", "C", "C", "C", "C", "C", "C", "C", "C", "C", "C", "C", "C", "C", "C", "C", "C", "C", "C", "C", "C", "C", "C", "C", "C", "C", "C", "C", "C", "C", "C", "C", "C", "C", "C", "C", "C", "C", "C", "C", "C", "C", "C", "C", "C", "C", "C", "C", "C", "C", "C", "C", "C", "C", "C", "C", "C", "C", "C", "C", "C", "C", "C", "C", "C", "C", "O", "O", "O", "O", "O", "O", "O", "O", "Si", "Si", "Si", "Si", "Si", "Ni", "Ni", "Si", "Ni", "Ni", "Ni", "Ni", "Si", "Ni", "Si", "Ni", "Si", "Si", "Si", "Si", "Si", "Si", "Ni", "Ni", "Ni", "Ni", "Ni", "Ni", "Ni", "Ni", "Si", "Si", "Si", "Si"], "cartesian_positions_angstrom": [[0.862, 5.004, -12.411], [-1.651, 2.509, -12.382], [2.842, 3.086, -11.832], [0.276, 0.542, -11.757], [3.059, 5.35, -11.623], [0.54, 2.812, -11.536], [-3.158, 3.935, -11.488], [-0.55, 6.468, -11.47], [-2.822, 6.216, -10.909], [-0.418, 8.781, -10.721], [0.966, 4.917, -10.186], [-1.734, 2.481, -10.115], [0.972, 7.277, -9.813], [-1.55, 4.807, -9.64], [1.554, 2.749, -9.45], [3.609, 5.352, -9.463], [-2.056, 7.654, -8.55], [-0.232, 4.972, -8.47], [4.877, 5.099, -8.402], [-2.621, 4.94, -8.336], [2.432, 5.136, -8.291], [0.478, 7.544, -8.221], [0.774, 2.445, -8.049], [-1.437, 2.513, -7.88], [-1.944, 7.576, -7.168], [-0.478, 5.016, -7.099], [-0.129, 2.506, -7.121], [4.56, 5.051, -7.063], [-2.12, 5.011, -7.065], [-0.296, 7.547, -7.048], [2.924, 5.062, -7.002], [-2.423, 2.517, -6.972], [-2.422, 6.303, -6.3], [-0.071, 3.774, -6.264], [2.622, 3.774, -6.27], [-0.063, 6.277, -6.246], [-0.078, 1.258, -6.239], [-0.058, 8.821, -6.237], [-2.503, 3.779, -6.215], [2.536, 6.301, -6.193], [1.27, 3.772, -5.432], [-3.768, 6.304, -5.432], [1.24, 6.272, -5.383], [-3.792, 3.803, -5.386], [-1.259, 3.757, -5.28], [-1.258, 6.298, -5.289], [-1.257, 1.289, -5.264], [-1.25, 8.81, -5.273], [1.262, 2.52, -4.501], [1.256, 5.027, -4.485], [-3.775, 5.047, -4.486], [1.248, 7.555, -4.479], [-1.26, 5.036, -4.424], [3.777, 5.042, -4.414], [-1.26, 7.553, -4.418], [-1.257, 2.524, -4.407], [0.0, 0.0, -3.561], [0.0, 2.518, -3.561], [-2.518, 2.518, -3.561], [-2.518, 5.036, -3.561], [2.518, 2.518, -3.561], [2.518, 5.036, -3.561], [0.0, 5.036, -3.561], [0.0, 7.553, -3.561], [0.0, 1.259, -2.67], [0.0, 3.777, -2.67], [-2.518, 3.777, -2.67], [-2.518, 6.294, -2.67], [2.518, 3.777, -2.67], [2.518, 6.294, -2.67], [0.0, 6.294, -2.67], [0.0, 8.812, -2.67], [-3.777, 3.777, -1.78], [1.259, 1.259, -1.78], [-1.259, 1.259, -1.78], [-1.259, 3.777, -1.78], [-1.259, 6.294, -1.78], [3.777, 3.777, -1.78], [1.259, 3.777, -1.78], [1.259, 6.294, -1.78], [-3.777, 5.036, -0.89], [1.259, 2.518, -0.89], [-1.259, 2.518, -0.89], [-1.259, 5.036, -0.89], [-1.259, 7.553, -0.89], [3.777, 5.036, -0.89], [1.259, 5.036, -0.89], [1.259, 7.553, -0.89], [-2.518, 2.518, 0.0], [-2.518, 5.036, 0.0], [0.0, 0.0, 0.0], [0.0, 2.518, 0.0], [0.0, 5.036, 0.0], [0.0, 7.553, 0.0], [2.518, 2.518, 0.0], [2.518, 5.036, 0.0], [-2.518, 3.777, 0.89], [-2.518, 6.294, 0.89], [0.0, 1.259, 0.89], [0.0, 3.777, 0.89], [0.0, 6.294, 0.89], [0.0, 8.812, 0.89], [2.518, 3.777, 0.89], [2.518, 6.294, 0.89], [-1.259, 1.259, 1.78], [-1.259, 3.777, 1.78], [-3.777, 3.777, 1.78], [1.259, 1.259, 1.78], [1.259, 3.777, 1.78], [1.259, 6.294, 1.78], [-1.259, 6.294, 1.78], [3.777, 3.777, 1.78], [-1.259, 2.518, 2.67], [-1.259, 5.036, 2.67], [-3.777, 5.036, 2.67], [1.259, 2.518, 2.67], [1.259, 5.036, 2.67], [1.259, 7.553, 2.67], [-1.259, 7.553, 2.67], [3.777, 5.036, 2.67], [0.0, 0.0, 3.561], [0.0, 2.518, 3.561], [-2.518, 2.518, 3.561], [-2.518, 5.036, 3.561], [2.518, 2.518, 3.561], [2.518, 5.036, 3.561], [0.0, 5.036, 3.561], [0.0, 7.553, 3.561], [-0.008, 3.769, 4.405], [2.521, 3.768, 4.419], [0.006, 8.813, 4.427], [-2.518, 3.773, 4.444], [2.501, 6.302, 4.473], [-2.503, 6.296, 4.471], [-0.002, 1.263, 4.465], [0.0, 6.305, 4.499], [1.232, 3.754, 5.247], [-1.232, 8.825, 5.295], [-1.236, 3.776, 5.302], [1.236, 8.821, 5.324], [3.728, 6.306, 5.361], [-3.734, 6.293, 5.354], [1.254, 6.29, 5.418], [-1.252, 6.302, 5.422], [1.249, 4.926, 6.182], [1.27, 2.54, 6.187], [3.758, 5.03, 6.202], [-1.278, 2.548, 6.231], [-3.754, 5.028, 6.224], [-1.23, 4.98, 6.269], [-1.262, 7.639, 6.281], [1.254, 7.625, 6.332], [2.488, 4.634, 7.006], [0.004, 2.444, 7.029], [2.498, 2.985, 7.054], [-0.004, 0.073, 7.046], [-2.488, 4.671, 7.089], [-2.514, 3.003, 7.149], [0.054, 4.81, 7.125], [-0.035, 7.803, 7.226], [0.003, 1.258, 7.831], [0.003, 3.54, 7.866], [-0.014, 9.053, 7.91], [2.336, 5.173, 8.269], [-2.432, 5.153, 8.38], [2.43, 2.656, 8.378], [-0.151, 6.986, 8.398], [-2.531, 2.619, 8.475], [0.77, 5.54, 8.712], [-1.881, 6.5, 9.22], [-2.486, 3.178, 10.074], [-0.302, 4.797, 10.568], [4.241, 5.464, 11.11], [-0.615, 2.678, 11.268], [1.933, 5.292, 11.253], [1.679, 3.013, 11.197], [0.838, 8.987, 11.368], [-1.79, 6.446, 11.369], [3.494, 3.764, 12.591], [0.941, 1.27, 12.635], [0.041, 7.222, 12.667], [2.286, 7.48, 12.675], [-2.538, 4.712, 12.78], [-0.273, 4.987, 12.792], [-0.568, 2.736, 13.526], [1.983, 5.276, 13.483], [4.579, 5.16, 14.038], [2.082, 2.666, 14.037], [1.516, 8.215, 14.731], [-1.007, 5.735, 14.828], [-3.276, 5.464, 14.928], [-0.742, 7.986, 14.93], [3.086, 6.644, 15.013], [0.592, 4.15, 15.003], [-1.757, 3.955, 16.262], [0.76, 6.468, 16.282], [4.612, 5.134, 16.341], [2.094, 2.629, 16.351], [-0.172, 2.379, 16.44], [2.336, 4.899, 16.5], [-3.246, 5.426, 17.222], [-0.713, 7.94, 17.237]]}}], "notes_on_the_results": {"notes": ["the search could add or remove atoms at the chemical potentials given, as if from a reservoir, and the interface energy includes what that gained; had the two crystals been their only source, with pure elements left over, the same cells would give −1.55 J/m², or less if those elements reacted in turn"]}, "run_times": ["structure search with the learned potential PET-MAD, 2 runs (202 to 256 atoms): 1,897 to 2,077 s each on 16 vCPUs (AMD EPYC).", "r²SCAN relaxation in our DFT code, 2 runs (202 to 256 atoms): 271 to 1,196 s each on 16 vCPUs (AMD EPYC).", "r²SCAN single point in our DFT code, 2 runs (202 to 256 atoms): 668 to 4,136 s each on 16 vCPUs (Intel Xeon)."]}